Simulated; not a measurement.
{"formula": "Ba2MgZn", "space_group": "P4/mmm", "property": "orbital make-up of the electronic states", "method": {"name": "r²SCAN, with Löwdin's projections of the states", "program": "our DFT code", "known_error": "In our tests on 61 crystals, our DFT code and VASP agreed within 0.05 eV on a centre and 1 point on a share nine times in ten, but another choice of orbitals often changes a share by 10 to 60% of itself, and typically moves a centre by 0.1 eV, or by 0.3 for an early metal's d and 0.7 for a metal's p."}, "notes": ["Our DFT code projects the states on free atoms' orbitals, made orthogonal by Löwdin's method, and our own script averages over energy, so counts and shares are approximate.", "A shell's centre is the mean energy of the middle 80% of its filled states, over all its element's atoms, and its marks are the means around their 10% and 90% points. Its count includes its share of the bonds, so a formally empty shell has one too.", "In our tests against measurement (in arXiv:1505.05245 and arXiv:2007.11150), r²SCAN put the d states of Zn and Cd 1.6 to 3.2 eV too high.", "Energies are from the Fermi level, and states are counted down to −17 eV. A shell may have gaps between its marks, so its centre is a mean and needn't be a level. Weight in a distant band can pull a mark far out, and the centre too.", "Densities of states are of both spins, and are converged to about 5%, except beside narrow peaks and in dips. Those at the Fermi level are averaged over about 0.1 eV, so beside a steep edge they take in its tail.", "The rest of the states lies in shells that aren't named, such as most elements' outer s, or in no orbital, as between the atoms. Most metals' empty p shells aren't projected on, so their neighbours' counts and shares take in part of that weight.", "The empty d shell of Ba is projected on for the shares, and not for the counts.", "The d shell of Ba is wide enough to take in part of the neighbours' states, so its weight at the Fermi level can be too high.", "These states are calculated without spin–orbit coupling, which would split Ba 5p."], "values": {"filled_shells": {"Ba 5p": {"electrons_per_atom": 6.0, "centre_eV": -14.17, "lower_mark_eV": -14.4, "upper_mark_eV": -13.9}, "Zn 3d": {"electrons_per_atom": 10.0, "centre_eV": -7.19, "lower_mark_eV": -7.2, "upper_mark_eV": -7.1}}, "states_at_the_fermi_level_per_eV_per_atom": 0.72, "mean_states_per_eV_per_atom_in_ranges_from_the_fermi_level": {"−1.5 to 0 eV": 0.66, "−0.3 to 0 eV": 0.95, "0 to 0.3 eV": 0.72, "0 to 1.5 eV": 0.73}, "shares_at_the_fermi_level_percent": {"Ba 5d": 65, "the rest": 35}, "states_at_the_fermi_level_per_eV_per_atom_of_its_element": {"Ba 5d": 0.92, "Zn 3d": 0.005}}, "structure": {"cell": {"a": 4.168, "c": 8.661}, "sites": [["Ba", "2g", 0, 0, 0.2744], ["Mg", "1c", 0.5, 0.5, 0], ["Zn", "1d", 0.5, 0.5, 0.5]], "relaxed_in": "r²SCAN", "starting_structure": "a calculated one from the Alexandria database"}, "ground_state": {"method": "r²SCAN", "program": "our DFT code", "energy_above_hull_meV_per_atom": 35, "magnetic_order": "none"}, "notes_on_the_results": {"notes": ["Within 1.5 eV of the Fermi level the density of states, per eV and atom and averaged over about 0.1 eV, is highest (1.19) at −0.30 eV. It stays above half of that from −0.88 to +1.18 eV. Within 1.5 eV of the Fermi level it is lowest (0.12) at the lower end of that range."]}, "run_times": {"this_property": ["Our DFT code, r²SCAN single point with density of states, 2 runs (4 atoms, 324 k-points, 2,048-point k-mesh for the density of states): 25 s each on 4 vCPUs (AMD EPYC).", "Of these, the runs added for the analysis of the shells (methods run: r²SCAN) used 1.7 vCPU-minutes.", "Of these, the runs added for the analysis of the Fermi level (methods run: r²SCAN) used 1.7 vCPU-minutes.", "A calculation may also rest on runs that weren't added for it."]}}